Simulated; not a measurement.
{"formula": "Mn2ScInO6", "space_group": "R3", "property": "magnetocrystalline anisotropy and orbital moments", "method": {"name": "r²SCAN with spin–orbit coupling, in the projected form, by second variation, without the spins' canting", "program": "dft", "known_error": "On insulators with first-row d³ or high-spin d⁵ ions in our tests, it missed the measured anisotropy by up to 0.35 meV per magnetic atom. On eight of those in the DFT code, second variation missed by up to 0.13 meV, which was half of that crystal's measured value, and gave the wrong sign for one with a tiny anisotropy. r²SCAN has no unique form for spins that can tilt. On 60 random magnets with small cells, in the DFT code but with older PAW data and coarser k-meshes, the spin–orbit part in its multicollinear form, which we trust less, differed from the projected form's by a median of 21%, and had the other sign for 6."}, "notes": ["The anisotropy is for 0 K, and includes the dipolar energy. We haven't tested the orbital moments against measurements.", "An element's sites are numbered as they come in the structure.", "The remaining notes are on the crystal's structure and ground state.", "In our tests on oxides, the gap in r²SCAN with a U missed measured ones by 0.5 eV on average, and was about as often too wide as too narrow.", "r²SCAN+U can choose the wrong magnetic order, or give one to a crystal that really has none."], "caution": "Some of these results are doubtful; see the notes after them.", "structure": {"cell": {"a": 5.246, "c": 14.067}, "sites": [["Mn", "3a", 0, 0, 0], ["Mn", "3a", 0, 0, 0.4871], ["Sc", "3a", 0, 0, 0.6983], ["In", "3a", 0, 0, 0.2081], ["O", "9b", 0.0086, 0.2935, 0.0876], ["O", "9b", 0.0046, 0.6251, 0.2627]], "relaxed_in": "r²SCAN+U (U = 1.7 eV on Mn)", "starting_structure": "a calculated one from the Alexandria database"}, "values": {"anisotropy_constant_MJ_per_m3": 0.037, "anisotropy_energy_meV_per_magnetic_atom": 0.013, "easy_axis": "c", "direction_is_clear_of_the_known_error": false, "spin_magnetisation_T": 0.83, "orbital_moments_μB": {"spins along c": {"Mn1": -0.015, "Mn2": -0.003}, "spins along a": {"Mn1": -0.014, "Mn2": -0.003}}}, "ground_state": {"method": "r²SCAN+U", "program": "dft", "energy_above_hull_meV_per_atom": 59, "magnetic_order": "ferromagnetic"}, "notes_on_the_results": {"notes": ["Spin–orbit coupling is added to the collinear state by second variation. In r²SCAN the spin moments within atomic spheres are Mn1 2.87, Mn2 3.95, O2 0.03 μB. This calculation leaves out the U, so its moments and gap differ from the ground state's. Without spin–orbit coupling, and on a rough k-mesh, the gap is about 0.7 eV.", "The easy axis comes out as c. Spins at right angles to it, along a, cost 0.0130 meV per magnetic atom more, so K = 0.0372 MJ/m³, to within about 0.0233 from the k-points and their smearing. K is too near its error, so which direction is easier isn't settled.", "In meV per magnetic atom, the energy along a less that along c is made of +0.0118 from spin–orbit coupling in second variation and +0.0012 from the dipolar fields between the atoms (without a sample's shape). Half the change in each element's spin–orbit energy is Mn +0.0135, Sc +0.0000, In −0.0004, O −0.0012. That splits what two elements cause together equally between them, and would add up to the first part if second order were exact.", "Orbital moments are means over a site's atoms, projected on orthogonalised (Löwdin) atomic orbitals, in second variation, and positive where parallel to the atom's spin.", "The anisotropy field 2|K|/M would be 0.112 T and the hardness 0.26, but no field, magnetic hardness or energy product is given as a value, since K's sign isn't settled.", "The dipolar part is summed over the spin density of the run without spin–orbit coupling. It leaves out each atom's field on itself, taking an atom to be all the points that lie nearest to it. With touching spheres as the atoms, it would be +0.0030 meV per magnetic atom, in place of +0.0012.", "In its projected form, r²SCAN sees the spin density only along the direction that is being tested, so a tilt of the spins away from that direction has no exchange field. Symmetry lets the spins cant when they lie along some of these directions. The projected form leaves out the energy of that canting, which can exceed the whole anisotropy, and reverse its sign. Second variation in the multicollinear form, which includes canting but can also give an ion a false anisotropy, above all one of spin ½, would make the whole energy along a less that along c −0.072 meV per magnetic atom, in place of +0.013, and a the easiest direction.", "The finest k-mesh has 1,000 points, with a smearing of 0.05 eV. The directions are compared by their free energies at that smearing. The PAW data and the cutoff, of 594 eV, are the defaults of the DFT code."]}, "run_times": {"this_property": ["r²SCAN single point (10 atoms, 5×5×5 k-mesh, spin-polarised): 26 s on 4 vCPUs (Intel Xeon).", "NumPy and SciPy, dipolar sum over the spin density: 8 s on 4 vCPUs (Intel Xeon).", "r²SCAN single point with force-theorem magnetic anisotropy, continued from the converged state, 2 runs (10 atoms, 5×5×5 k-mesh, 10×10×10 k-mesh for the non-self-consistent bands, spin-polarised): 3.3 to 4.5 min each on 4 vCPUs (Intel Xeon).", "Together these used 33 vCPU-minutes."]}}